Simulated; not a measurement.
{"formula": "Rb14Ba2O9", "space_group": "P-3", "property": "electric field gradients and quadrupole couplings", "method": {"name": "r²SCAN+rVV10", "program": "dft", "known_error": "In our tests on 74 crystals, 83 quadrupole couplings of various elements lay typically 10% from the measured ones, and within 25% four times in five, though small ones can be far off."}, "notes": ["The gradients are for atoms at rest. Vzz is the tensor's principal value of largest size. A coupling is the size of eQVzz/h, for the isotope's tabulated quadrupole moment Q (Stone, IAEA, INDC(NDS)-0833, 2021). A site's number counts its element's sites in the structure's order.", "The remaining notes are on the crystal's structure and ground state.", "The gap in r²SCAN+rVV10 is typically 20 to 30% too narrow, by our tests."], "caution": "Some of these results are doubtful; see the notes after them.", "structure": {"cell": {"a": 8.113, "c": 11.321}, "sites": [["Rb", "2c", 0, 0, 0.257], ["Rb", "6g", 0.0461, 0.3599, 0.0918], ["Rb", "6g", 0.075, 0.694, 0.4105], ["Ba", "2d", "1/3", "2/3", 0.7387], ["O", "1a", 0, 0, 0], ["O", "2d", "1/3", "2/3", 0.9645], ["O", "6g", 0.0611, 0.7067, 0.6595]], "relaxed_in": "r²SCAN+rVV10", "starting_structure": "a calculated one from the Alexandria database"}, "values": {"sites": {"Rb1": {"Vzz_1e21_V_per_m2": -0.27, "asymmetry": 0.0, "Vzz_axis": "along c (towards a neighbouring O)", "isotope": "87Rb", "quadrupole_coupling_size_MHz": 0.856, "highest_NQR_line_MHz": 0.428}, "Rb2": {"Vzz_1e21_V_per_m2": -6.97, "asymmetry": 0.81, "Vzz_axis": "at 12° to its shortest bond (to O)", "isotope": "87Rb", "quadrupole_coupling_size_MHz": 22.5, "highest_NQR_line_MHz": 12.4}, "Rb3": {"Vzz_1e21_V_per_m2": -6.0, "asymmetry": 0.95, "Vzz_axis": "at right angles to c", "isotope": "87Rb", "quadrupole_coupling_size_MHz": 19.4, "highest_NQR_line_MHz": 11.0}, "Ba": {"Vzz_1e21_V_per_m2": -2.12, "asymmetry": 0.0, "isotope": "137Ba", "quadrupole_coupling_size_MHz": 12.1, "highest_NQR_line_MHz": 6.06}, "O1": {"Vzz_1e21_V_per_m2": -0.7, "asymmetry": 0.0, "isotope": "17O", "quadrupole_coupling_size_MHz": 0.431, "highest_NQR_line_MHz": 0.129}, "O2": {"Vzz_1e21_V_per_m2": -1.15, "asymmetry": 0.0, "isotope": "17O", "quadrupole_coupling_size_MHz": 0.713, "highest_NQR_line_MHz": 0.214}, "O3": {"Vzz_1e21_V_per_m2": -2.16, "asymmetry": 0.68, "isotope": "17O", "quadrupole_coupling_size_MHz": 1.34, "highest_NQR_line_MHz": 0.372}}}, "ground_state": {"method": "r²SCAN+rVV10", "program": "dft", "energy_above_hull_meV_per_atom": 9, "magnetic_order": "none"}, "notes_on_the_results": {"notes": ["Where the asymmetry is near 1, Vzz's sign and axis say little."]}, "run_times": {"this_property": ["r²SCAN+rVV10 single point with electric field gradients (25 atoms, 72 k-points): 19 s on 16 vCPUs (Intel Xeon)."]}}